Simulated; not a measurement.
{"formula": "Sr2Bi2O2S3", "space_group": "C2/m", "property": "point defect", "of": {"defect": "La on Sr's site"}, "method": {"name": "r²SCAN supercell at one k-point, searched from several starting structures in PBEsol, corrected for its size, and set against HSE06's band edges", "program": "VASP 6.6.1, with our DFT code for the band edges and the permittivity, and pydefect 0.10.1 for the correction"}, "notes": ["Charges from +1 to −1 were calculated, in a supercell of 54 atoms whose images lie 10.0 Å apart. There, at one mean-value k-point, away from Γ, VASP relaxed eleven defect structures with PBEsol, and then, with r²SCAN, the best at each charge that the defect held. A relaxation stops, often at its first step in the second functional, once it is predicted to gain under 4 meV more in the first or 8 meV in the second, and that gain is counted. One that runs out of steps may have up to 50 meV left. The size correction (after Kumagai and Oba) uses a static permittivity of 12 to 109 by axis.", "This La has its usual valence at a charge of +1, so at −1 the last electrons may be trapped on the host's atoms beside it. Only the nearest neighbours are listed, so longer bonds may be left out.", "The remaining notes are on the crystal's structure and ground state.", "Without spin–orbit coupling, the gap in r²SCAN of a compound of Pb, Bi or Po can be far wider than the real one, as it is in PbTe and Bi₂Te₃.", "With spin–orbit coupling a gap in r²SCAN is usually too narrow, so it needn't be nearer the real one than the gap without."], "structure": {"cell": {"a": 13.143, "b": 3.981, "c": 9.514, "beta": 124.19}, "sites": [["Sr", "4i", 0.0981, 0, 0.3913], ["Bi", "4i", 0.3079, 0, 0.8642], ["O", "4i", 0.313, 0, 0.6509], ["S", "2a", 0, 0, 0], ["S", "4i", 0.3705, 0, 0.2865]], "relaxed_in": "r²SCAN", "starting_structure": "a calculated one, made by putting other elements into a structure from the Materials Project or the Crystallography Open Database and relaxing it with the learned potential PET-OMat"}, "values": {"host_band_gap_eV": 2.08, "stable_charges": [1, -1], "transition_levels": [{"charges": "+1/-1", "above_valence_band_eV": 1.86, "below_conduction_band_eV": 0.22}], "formation_energy_with_fermi_level_at_valence_band_top_eV": {"+1": -0.86, "-1": 2.85}, "formation_energy_with_fermi_level_in_mid_gap_eV": 0.18, "growth_for_these_energies": {"favours_the_defect": "most", "chemical_potentials_from_elements_at_0_K_eV": {"La": -5.88, "Sr": -4.2}, "in_equilibrium_with": ["elemental Bi", "solid Sr₄Bi₆S₁₃ (structure by analogy)", "solid SrSO₄ from the Materials Project", "solid La₂O₂S from the Materials Project"]}}, "ground_state": {"method": "r²SCAN", "program": "our DFT code", "energy_above_hull_meV_per_atom": 0, "magnetic_order": "none"}, "notes_on_the_results": {"notes": ["Aligned by the mean electrostatic potential, HSE06's valence-band top lies 0.25 eV below r²SCAN's, and its conduction-band bottom 0.04 eV above r²SCAN's, whose gap is 1.78 eV with the supercell's settings. These values leave out spin–orbit coupling, which narrows the ground state's gap by 0.47 eV. Unless it is said below, a deep level stays put while those edges move, so its depth changes by that edge's shift.", "The level (+1/−1) takes more than one electron at once (negative U), and there the charge 0 lies 0.22 eV higher by a hydrogen-like estimate.", "At a charge of +1, it has 3 O at 2.32 to 2.38 Å and 3 S at 3.16 to 3.25 Å, where Sr had 3 O at 2.45 to 2.50 Å and 3 S at 3.18 to 3.25 Å. At a charge of −1, it has 3 O at 2.33 to 2.36 Å and 3 S at 2.89 to 3.36 Å, where Sr had 3 O at 2.45 to 2.50 Å and 3 S at 3.18 to 3.25 Å, and one S atom has moved 0.8 Å towards the defect's site.", "Where La has a partly filled d or f shell, its levels are less sure, since r²SCAN misplaces such a shell. At a charge of −1 the extra electrons spread widely from each of the search's usual starting structures that settled in PBEsol, whose conduction band lies too low. So four distorted starting structures were relaxed again at a k-point where that band lies 0.55 eV higher. The lowest structure that kept those electrons localised was relaxed in r²SCAN at the usual k-point, and kept them there too.", "O₂ is taken as no richer than at 1000 K and 1 bar, and all else is at 0 K. With the Fermi level less than 0.86 eV above the valence-band top its energy is below zero, so it would form until it had pushed the Fermi level back."], "on_the_method": {"known_error": "Twenty donors' levels were 0.15 eV from measured ones on average, but the seven deeper than 0.1 eV were 0.4 off and the worst 1.4; formation energies were 0.5 eV off for Schottky and Frenkel pairs, nearly all in halides, and a like calculation of neutral oxygen vacancies was 0.8 eV off."}}, "run_times": {"this_property": ["Our DFT code, r²SCAN single point (9 atoms, 48 k-points): 7 s on 4 vCPUs (AMD EPYC).", "Our DFT code, HSE06 single point with band energies (9 atoms, 54 k-points, bands at 4 k-points): 1.7 min on 16 vCPUs (Intel Xeon).", "Our DFT code, r²SCAN single point with band energies (9 atoms, 108 k-points, bands at 4 k-points): 9 s on 4 vCPUs (Intel Xeon 6975P-C).", "Our DFT code, r²SCAN DFPT Γ-point phonons, permittivity and Born charges with their ground state (9 atoms, 81 k-points, further k-points of its own for the field's response): 54 s on 16 vCPUs (AMD EPYC).", "Our DFT code, r²SCAN DFPT Γ-point phonons with their ground state (9 atoms, 300 k-points): 41 s on 16 vCPUs (AMD EPYC).", "pydefect, finite-size charge corrections, 12 runs: 2 to 3 s each on 4 vCPUs (AMD EPYC), summing to 25 s.", "Its runs, timed or not, include those on the perfect crystal, and any on an element, but not those behind its hull of competing phases."]}}